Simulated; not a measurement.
{"material": "amorphous Zn₆₅Sn₃₅ oxide", "family": "amorphous oxide semiconductors", "design": {"base": "Zn", "second": "Sn", "second_percent": 35, "third": null, "third_percent": 0, "fourth": null, "fourth_percent": 0}, "nominal_atomic_percent": {"O": 57.45, "Sn": 14.89, "Zn": 27.66}, "method": "One cell of this glass, which learned potentials quenched from the melt and DFT then relaxed. One cell's values scatter about the glass's. Springs kept the hot anions from pairing. So fast a quench leaves more disorder than a real glass has, and the composition may really crystallise or unmix. VASP then calculated the cells in r²SCAN+rVV10 at one k-point, without spin. A cell counts as relaxed if no force is over 0.15 eV/Å. A learned potential proposes how the ions follow a strain or a field, and directions in which it slides are pinned. That can leave one cell's modulus a fifth too high. The moduli are Voigt's averages, an upper bound. Neighbours are counted within 1.32 times the cation's usual distance to its three nearest anions, and their means are over the cations. The mean bond length averages each kind of bond's median. The formation energy is from the elements' crystals and molecules, whose runs had their own cutoff and k-meshes, with no correction. The electrons' responses are plain r²SCAN's. ε∞ is from our DFT code, by perturbation theory on a 3×3×3 mesh, with the cells as VASP had relaxed them. The ions' part of κ is VASP's, with Born charges from a finite field at one k-point. The spectrum is VASP's, of independent electrons on a 3×3×3 mesh, with the empty bands raised by HSE06's shift. Tauc's line is fitted where α is 30,000 to 200,000 per cm, and no gap is given where it ends well below the cells' lowest transitions. The index is at 633 nm, from our DFT code's ε∞, with that spectrum's dispersion.", "check_against_measurements": {"summary": "Against measurements on dense films and bulk glasses of oxides and oxynitrides, this method's mean error, and its root-mean-square error in a change, were: density 1% low and 5% (45 cases); Young's modulus 18% low and 21% (29 cases); index 1% high and 3% (34 cases); dielectric constant κ 3% low and 37% (76 cases); Tauc gap 13% low and 23% (31 cases, and 1 with no value). Over amorphous materials of all sorts, they were 1% high and 2% for 50 bond lengths, and 1% high and 13% for 53 coordination numbers. No formation energy or thermal conductivity was compared. Those cases had ε∞ from VASP's finite field at one k-point, so the index and κ with our DFT code's ε∞ haven't been compared with measurements.", "properties": {"density": {"bar": "met", "least_change_taken_as_resolved": "12%"}, "Young's modulus": {"bar": "missed, with an error in a change of 21% (23% among films), against a bar of 11% and 64% for predicting no change", "least_change_taken_as_resolved": "26%"}, "refractive index": {"bar": "missed, with an error in a change of 4.1% among films, against a bar of 3.5% and 19% for predicting no change", "least_change_taken_as_resolved": "7%"}, "dielectric constant κ": {"bar": "missed, with an error in a change of 37% (45% among films), against a bar of 15% and 90% for predicting no change", "least_change_taken_as_resolved": "57%"}, "mean bond length": {"bar": "missed, with an error in a change of 2.7% among films, against a bar of 2% and 22% for predicting no change", "least_change_taken_as_resolved": "4%"}, "mean coordination number": {"bar": "missed, with an error in a change of 13% (15% among films), against a bar of 10% and 69% for predicting no change", "least_change_taken_as_resolved": "17%"}}}, "atoms_in_the_cell": {"O": 58, "Sn": 15, "Zn": 28}, "density_g_per_cm3": 6.035, "youngs_modulus_gpa": 114.256, "mean_coordination": 4.814, "mean_bond_length_angstrom": 2.025, "formation_energy_ev_per_atom": -1.647, "static_dielectric_constant": 13.702, "refractive_index": 2.126, "bulk_modulus_gpa": 110.341, "shear_modulus_gpa": 43.037, "electronic_dielectric_constant": 4.262, "hse06_gap_between_levels_at_gamma_ev": 2.404, "failures": [], "structure_from_the_learned_potential": {"cubic_cell_side_angstrom": 10.786, "positions_angstrom": {"O": [[6.564, 0.175, 3.556], [0.695, 5.931, 0.723], [2.024, 7.182, 5.874], [2.034, 5.498, 3.591], [10.39, 0.439, 6.931], [0.635, 3.343, 8.11], [4.571, 4.815, 3.892], [8.85, 2.387, 9.147], [1.281, 0.619, 1.311], [0.625, 2.169, 5.233], [8.79, 1.755, 1.362], [5.739, 6.28, 10.761], [7.509, 5.969, 2.286], [3.883, 4.294, 9.328], [2.68, 4.225, 5.931], [10.481, 5.223, 5.516], [7.154, 7.929, 7.402], [8.558, 2.63, 6.26], [6.398, 3.013, 2.814], [6.332, 8.997, 10.339], [5.6, 2.219, 6.294], [1.687, 10.116, 3.836], [9.241, 5.546, 8.362], [3.697, 2.157, 3.836], [1.108, 0.783, 9.071], [7.384, 8.224, 4.437], [3.822, 2.404, 1.237], [8.394, 7.26, 10.267], [7.375, 5.218, 5.433], [1.082, 5.885, 8.79], [9.361, 3.915, 3.036], [9.025, 10.15, 8.859], [8.235, 8.894, 1.853], [4.252, 10.383, 2.804], [3.236, 10.166, 0.041], [4.252, 6.594, 7.274], [4.057, 1.495, 9.46], [4.639, 9.46, 8.289], [0.27, 8.321, 9.8], [4.968, 9.842, 5.591], [6.74, 0.83, 8.915], [6.021, 0.705, 0.748], [5.409, 7.903, 2.155], [1.2, 3.161, 2.728], [9.382, 4.467, 0.196], [10.048, 8.385, 6.619], [4.927, 7.284, 4.789], [3.329, 5.158, 1.19], [2.807, 1.098, 6.39], [1.415, 3.228, 10.712], [9.722, 0.348, 3.506], [1.968, 9.147, 7.944], [6.793, 3.48, 10.765], [10.539, 7.655, 3.557], [6.555, 4.861, 8.115], [2.38, 8.05, 1.556], [3.268, 6.922, 9.859], [7.915, 10.785, 6.109]], "Sn": [[6.987, 7.619, 0.889], [5.211, 10.58, 9.831], [8.391, 1.016, 7.764], [1.116, 1.727, 7.209], [0.009, 9.545, 8.15], [3.185, 3.851, 2.687], [5.247, 1.402, 2.492], [5.582, 9.041, 3.821], [10.166, 6.472, 9.986], [3.409, 5.966, 5.151], [2.378, 1.378, 10.552], [2.264, 5.072, 10.266], [7.846, 3.824, 1.708], [2.513, 9.948, 2.018], [5.028, 5.894, 8.967]], "Zn": [[7.808, 6.163, 7.118], [8.646, 7.48, 3.171], [6.241, 5.901, 3.925], [3.932, 2.83, 5.834], [4.963, 3.005, 10.386], [8.129, 0.005, 2.294], [7.74, 8.745, 9.064], [6.744, 3.65, 6.431], [3.451, 10.239, 7.068], [7.609, 1.533, 10.587], [8.937, 4.202, 4.888], [0.038, 4.932, 7.349], [4.074, 6.962, 1.084], [9.503, 1.293, 5.152], [0.177, 7.129, 5.448], [8.25, 8.877, 6.03], [0.004, 4.329, 1.699], [6.172, 0.617, 5.538], [1.208, 6.842, 2.473], [2.358, 7.193, 7.774], [10.51, 2.943, 9.813], [10.66, 9.535, 3.779], [5.324, 8.249, 6.788], [7.986, 4.239, 9.352], [1.032, 4.028, 4.688], [2.137, 1.093, 4.435], [10.615, 1.642, 2.256], [2.252, 8.634, 10.014]]}}, "structure_relaxed_by_dft": {"cubic_cell_side_angstrom": 10.769, "positions_angstrom": {"O": [[6.555, 0.17, 3.563], [0.701, 5.928, 0.719], [2.024, 7.193, 5.854], [2.042, 5.496, 3.584], [10.37, 0.423, 6.917], [0.666, 3.347, 8.123], [4.567, 4.784, 3.904], [8.841, 2.385, 9.129], [1.279, 0.613, 1.303], [0.599, 2.167, 5.225], [8.777, 1.762, 1.354], [5.739, 6.255, 10.753], [7.494, 5.96, 2.275], [3.882, 4.29, 9.3], [2.653, 4.219, 5.927], [10.458, 5.219, 5.503], [7.13, 7.895, 7.397], [8.54, 2.626, 6.258], [6.393, 3.011, 2.805], [6.321, 8.977, 10.314], [5.58, 2.222, 6.309], [1.675, 10.091, 3.832], [9.242, 5.529, 8.341], [3.693, 2.14, 3.831], [1.09, 0.779, 9.064], [7.369, 8.206, 4.437], [3.823, 2.39, 1.232], [8.386, 7.249, 10.244], [7.363, 5.216, 5.414], [1.086, 5.89, 8.773], [9.358, 3.909, 3.024], [9.011, 10.152, 8.872], [8.235, 8.875, 1.844], [4.241, 10.366, 2.805], [3.248, 10.156, 0.048], [4.245, 6.568, 7.241], [4.054, 1.497, 9.438], [4.619, 9.436, 8.286], [0.27, 8.318, 9.807], [4.947, 9.823, 5.589], [6.712, 0.83, 8.891], [6.03, 0.691, 0.758], [5.405, 7.92, 2.132], [1.207, 3.149, 2.725], [9.378, 4.457, 0.191], [10.023, 8.36, 6.653], [4.898, 7.274, 4.742], [3.332, 5.14, 1.183], [2.787, 1.098, 6.379], [1.429, 3.224, 10.707], [9.701, 0.35, 3.49], [1.966, 9.141, 7.932], [6.784, 3.477, 10.747], [10.516, 7.638, 3.561], [6.543, 4.861, 8.099], [2.373, 8.04, 1.543], [3.275, 6.913, 9.842], [7.896, 10.762, 6.102]], "Sn": [[6.981, 7.609, 0.877], [5.2, 10.562, 9.821], [8.374, 1.013, 7.753], [1.096, 1.731, 7.194], [0.015, 9.548, 8.166], [3.187, 3.837, 2.683], [5.245, 1.396, 2.494], [5.573, 9.027, 3.817], [10.156, 6.461, 9.964], [3.403, 5.954, 5.153], [2.376, 1.375, 10.529], [2.266, 5.064, 10.239], [7.84, 3.826, 1.698], [2.51, 9.933, 2.016], [5.027, 5.9, 8.951]], "Zn": [[7.826, 6.146, 7.098], [8.631, 7.456, 3.172], [6.224, 5.881, 3.909], [3.908, 2.812, 5.823], [4.959, 3.01, 10.374], [8.108, 0.004, 2.278], [7.736, 8.733, 9.036], [6.719, 3.66, 6.431], [3.449, 10.231, 7.051], [7.601, 1.528, 10.557], [8.92, 4.186, 4.875], [0.064, 4.918, 7.325], [4.077, 6.941, 1.098], [9.464, 1.269, 5.141], [0.171, 7.126, 5.457], [8.237, 8.86, 6.027], [0.025, 4.33, 1.696], [6.148, 0.622, 5.547], [1.204, 6.838, 2.475], [2.355, 7.196, 7.76], [10.494, 2.946, 9.811], [10.627, 9.519, 3.765], [5.313, 8.24, 6.783], [7.974, 4.23, 9.323], [1.015, 4.023, 4.666], [2.113, 1.093, 4.424], [10.597, 1.637, 2.238], [2.261, 8.623, 10.005]]}}, "run_times": ["r²SCAN response to a field in our DFT code, 4 runs (101 atoms): 29 to 30 s each on one H100."]}